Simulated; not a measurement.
{"formula": "MgCrO(PO4)", "space_group": "C2/c", "property": "infrared spectrum", "method": {"name": "r²SCAN+U (U = 1 eV on Cr), from the harmonic vibrations at Γ and the Born charges, with those charges from Berry phases, and with the electronic permittivity in HSE06", "program": "dft", "known_error": "In our tests of r²SCAN on 200 measured infrared and Raman lines of 41 crystals, half of the frequencies were within 1.6% and nine in ten within 7%, soft ones worst, but no intensity was compared with a measurement; none of those tests was on a magnet."}, "notes": ["In our tests HSE06's electronic permittivity was 5% below the measured one in MnO, and 7 to 25% below PBEsol+U's in four oxides.", "By symmetry, the optical modes are 9Ag + 12Bg, seen in Raman spectra alone; and 11Au + 13Bu, seen in infrared spectra alone.", "Only a few kinds of bond are examined in naming a mode's motion, so it may also stretch others.", "The lines are at their harmonic, transverse frequencies, and a negative one is imaginary. Stability away from Γ wasn't calculated. Intensities are areas, averaged over directions and for a mole of the formula as it's written. A relative one has the largest as 100, and is null where symmetry forbids the line. Brackets give the direction of the field that is absorbed. Only the main shares of the kinetic energy are given.", "The remaining notes are on the crystal's structure and ground state.", "In our tests on oxides, the gap in r²SCAN with a U missed measured ones by 0.5 eV on average, and was about as often too wide as too narrow.", "r²SCAN+U can choose the wrong magnetic order, or give one to a crystal that really has none."], "caution": "Some of these results are doubtful; see the notes after them.", "structure": {"cell": {"a": 7.168, "b": 8.06, "c": 6.961, "beta": 117.42}, "sites": [["Mg", "4e", 0, 0.3148, 0.25], ["Cr", "4a", 0, 0, 0], ["P", "4e", 0, 0.6454, 0.25], ["O", "4e", 0, 0.0828, 0.25], ["O", "8f", 0.0284, 0.248, 0.5817], ["O", "8f", 0.183, 0.4799, 0.8602]], "relaxed_in": "r²SCAN+U (U = 1 eV on Cr)", "starting_structure": "a calculated one from the Alexandria database"}, "values": {"infrared_active_lines": 24, "strongest_line_cm-1": null, "as_calculated_for_the_unstable_structure": {"strongest_line_cm-1": 703, "its_intensity_km_per_mol": 1523, "total_intensity_km_per_mol": 6805, "highest_polar_longitudinal_frequency_cm-1": 1149, "lines": [{"frequency_cm-1": -89, "symmetry": "Bg", "relative_intensity": null, "raman_active": true, "kinetic_energy": "O 58%, Mg 34%"}, {"frequency_cm-1": 69, "symmetry": "Bu (⊥ b)", "relative_intensity": 14, "raman_active": false, "kinetic_energy": "Mg 73%, O 21%"}, {"frequency_cm-1": 99, "symmetry": "Bg", "relative_intensity": null, "raman_active": true, "kinetic_energy": "Mg 70%, O 28%"}, {"frequency_cm-1": 126, "symmetry": "Bu (⊥ b)", "relative_intensity": 7, "raman_active": false, "kinetic_energy": "Mg 56%, O 23%, Cr 18%"}, {"frequency_cm-1": 133, "symmetry": "Ag", "relative_intensity": null, "raman_active": true, "kinetic_energy": "O 93%", "motion": "turns PO₄ groups"}, {"frequency_cm-1": 143, "symmetry": "Bg", "relative_intensity": null, "raman_active": true, "kinetic_energy": "O 62%, Mg 25%"}, {"frequency_cm-1": 159, "symmetry": "Au (∥ b)", "relative_intensity": 0, "raman_active": false, "kinetic_energy": "O 82%, Cr 16%", "motion": "turns PO₄ groups"}, {"frequency_cm-1": 223, "symmetry": "Bg", "relative_intensity": null, "raman_active": true, "kinetic_energy": "O 65%, Mg 22%"}, {"frequency_cm-1": 231, "symmetry": "Bu (⊥ b)", "relative_intensity": 5, "raman_active": false, "kinetic_energy": "O 45%, Cr 31%, Mg 24%"}, {"frequency_cm-1": 259, "symmetry": "Bg", "relative_intensity": null, "raman_active": true, "kinetic_energy": "O 57%, Mg 29%"}, {"frequency_cm-1": 260, "symmetry": "Bu (⊥ b)", "relative_intensity": 1, "raman_active": false, "kinetic_energy": "O 69%, Cr 23%"}, {"frequency_cm-1": 264, "symmetry": "Ag", "relative_intensity": null, "raman_active": true, "kinetic_energy": "O 61%, P 21%, Mg 18%"}, {"frequency_cm-1": 287, "symmetry": "Au (∥ b)", "relative_intensity": 5, "raman_active": false, "kinetic_energy": "Cr 75%, O 21%"}, {"frequency_cm-1": 291, "symmetry": "Bu (⊥ b)", "relative_intensity": 8, "raman_active": false, "kinetic_energy": "O 51%, Cr 40%"}, {"frequency_cm-1": 312, "symmetry": "Bg", "relative_intensity": null, "raman_active": true, "kinetic_energy": "O 91%"}, {"frequency_cm-1": 316, "symmetry": "Bu (⊥ b)", "relative_intensity": 6, "raman_active": false, "kinetic_energy": "O 48%, Cr 42%"}, {"frequency_cm-1": 318, "symmetry": "Au (∥ b)", "relative_intensity": 2, "raman_active": false, "kinetic_energy": "Cr 69%, O 25%"}, {"frequency_cm-1": 334, "symmetry": "Bu (⊥ b)", "relative_intensity": 17, "raman_active": false, "kinetic_energy": "O 53%, Cr 42%"}, {"frequency_cm-1": 356, "symmetry": "Ag", "relative_intensity": null, "raman_active": true, "kinetic_energy": "O 95%", "motion": "bends PO₄ groups"}, {"frequency_cm-1": 357, "symmetry": "Au (∥ b)", "relative_intensity": 14, "raman_active": false, "kinetic_energy": "O 50%, Cr 29%"}, {"frequency_cm-1": 382, "symmetry": "Au (∥ b)", "relative_intensity": 0, "raman_active": false, "kinetic_energy": "O 82%", "motion": "bends PO₄ groups"}, {"frequency_cm-1": 386, "symmetry": "Bg", "relative_intensity": null, "raman_active": true, "kinetic_energy": "O 66%, P 20%", "motion": "stretches Mg–O"}, {"frequency_cm-1": 404, "symmetry": "Ag", "relative_intensity": null, "raman_active": true, "kinetic_energy": "O 57%, Mg 35%"}, {"frequency_cm-1": 411, "symmetry": "Bu (⊥ b)", "relative_intensity": 12, "raman_active": false, "kinetic_energy": "O 66%, Cr 18%", "motion": "turns PO₄ groups"}, {"frequency_cm-1": 479, "symmetry": "Ag", "relative_intensity": null, "raman_active": true, "kinetic_energy": "O 99%", "motion": "bends PO₄ groups"}, {"frequency_cm-1": 486, "symmetry": "Au (∥ b)", "relative_intensity": 4, "raman_active": false, "kinetic_energy": "O 64%, Cr 23%", "motion": "bends PO₄ groups"}, {"frequency_cm-1": 531, "symmetry": "Bu (⊥ b)", "relative_intensity": 5, "raman_active": false, "kinetic_energy": "O 72%, P 24%", "motion": "bends PO₄ groups"}, {"frequency_cm-1": 559, "symmetry": "Bg", "relative_intensity": null, "raman_active": true, "kinetic_energy": "O 80%, P 19%", "motion": "bends PO₄ groups"}, {"frequency_cm-1": 560, "symmetry": "Au (∥ b)", "relative_intensity": 0, "raman_active": false, "kinetic_energy": "O 41%, Cr 41%, Mg 16%"}, {"frequency_cm-1": 581, "symmetry": "Bu (⊥ b)", "relative_intensity": 2, "raman_active": false, "kinetic_energy": "O 70%, P 23%", "motion": "bends PO₄ groups"}, {"frequency_cm-1": 590, "symmetry": "Bg", "relative_intensity": null, "raman_active": true, "kinetic_energy": "O 75%, P 24%", "motion": "bends PO₄ groups"}, {"frequency_cm-1": 663, "symmetry": "Ag", "relative_intensity": null, "raman_active": true, "kinetic_energy": "O 73%", "motion": "bends PO₄ groups"}, {"frequency_cm-1": 667, "symmetry": "Au (∥ b)", "relative_intensity": 8, "raman_active": false, "kinetic_energy": "O 68%, Mg 20%", "motion": "stretches Mg–O"}, {"frequency_cm-1": 677, "symmetry": "Au (∥ b)", "relative_intensity": 36, "raman_active": false, "kinetic_energy": "O 67%, Mg 15%", "motion": "stretches Mg–O"}, {"frequency_cm-1": 690, "symmetry": "Ag", "relative_intensity": null, "raman_active": true, "kinetic_energy": "O 65%, Mg 28%", "motion": "stretches Mg–O"}, {"frequency_cm-1": 703, "symmetry": "Bu (⊥ b)", "relative_intensity": 100, "raman_active": false, "kinetic_energy": "O 79%, Cr 20%", "motion": "stretches Cr–O"}, {"frequency_cm-1": 788, "symmetry": "Bg", "relative_intensity": null, "raman_active": true, "kinetic_energy": "O 96%", "motion": "stretches Cr–O"}, {"frequency_cm-1": 975, "symmetry": "Bu (⊥ b)", "relative_intensity": 80, "raman_active": false, "kinetic_energy": "O 60%, P 40%", "motion": "stretches P–O antisymmetrically"}, {"frequency_cm-1": 978, "symmetry": "Au (∥ b)", "relative_intensity": 5, "raman_active": false, "kinetic_energy": "O 97%", "motion": "stretches P–O symmetrically"}, {"frequency_cm-1": 983, "symmetry": "Ag", "relative_intensity": null, "raman_active": true, "kinetic_energy": "O 96%", "motion": "stretches P–O symmetrically"}, {"frequency_cm-1": 989, "symmetry": "Bg", "relative_intensity": null, "raman_active": true, "kinetic_energy": "O 62%, P 38%", "motion": "stretches P–O antisymmetrically"}, {"frequency_cm-1": 1020, "symmetry": "Bu (⊥ b)", "relative_intensity": 50, "raman_active": false, "kinetic_energy": "O 59%, P 41%", "motion": "stretches P–O antisymmetrically"}, {"frequency_cm-1": 1039, "symmetry": "Au (∥ b)", "relative_intensity": 65, "raman_active": false, "kinetic_energy": "O 59%, P 40%", "motion": "stretches P–O antisymmetrically"}, {"frequency_cm-1": 1043, "symmetry": "Ag", "relative_intensity": null, "raman_active": true, "kinetic_energy": "O 62%, P 37%", "motion": "stretches P–O antisymmetrically"}, {"frequency_cm-1": 1075, "symmetry": "Bg", "relative_intensity": null, "raman_active": true, "kinetic_energy": "O 62%, P 37%", "motion": "stretches P–O antisymmetrically"}]}}, "ground_state": {"method": "r²SCAN+U", "program": "dft", "energy_above_hull_meV_per_atom": 104, "magnetic_order": "antiferromagnetic"}, "notes_on_the_results": {"notes": ["The second strongest line, at 975 cm⁻¹, is 80% as strong as the strongest, so a small error could make them change places. No line or strength counts as a value, since the structure is unstable.", "The Born charges, as means over directions and each element's atoms, are 2.15 for Mg, 3.57 for Cr, 3.79 for P and −1.90 for O. A line's dipole needn't follow from the mean Born charges, since their principal values run from 2.72 to 4.58 for Cr and from −4.03 to −1.02 for O.", "An imaginary frequency means that in r²SCAN+U the crystal would distort along that vibration. Moving the atoms along the vibration at 89i cm⁻¹ would lower the space group to P-1."]}, "run_times": {"this_property": ["r²SCAN+U finite-difference Γ-point phonons with their ground state (32 atoms, 48 k-points, spin-polarised): 14 min on 16 vCPUs (Intel Xeon).", "r²SCAN+U single point with Berry-phase polarisation, 25 runs (32 atoms, 80 k-points, spin-polarised): 22 to 90 s each on 16 vCPUs, summing to 23 min.", "HSE06 single point (32 atoms, 16 k-points, spin-polarised): 40 s on 16 vCPUs (Intel Xeon).", "HSE06 DFPT permittivity and Born charges with their ground state (32 atoms, 16 k-points, further k-points of its own for the field's response, spin-polarised): 9.3 min on 32 vCPUs (Intel Xeon).", "Together these used 15 vCPU-hours."]}}